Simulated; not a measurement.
{"formula": "CaAgPO4", "space_group": "Cmcm", "property": "surface energy and band edges", "of": {"face": "(0 0 1)", "termination": "half a plane of Ca, with O at 0.50 Å beneath it as cut"}, "method": {"name": "r²SCAN on a slab, with HSE06 for the band edges that are marked so", "program": "dft", "known_error": "In our tests on ten faces, ionisation energies were on average 0.4 eV off in HSE06 and 0.8 in r²SCAN, and up to 1.1 and 1.7 too low (MgO), and seven faces' affinities 0.3 and 0.4 eV off on average, and up to 0.9 and 1.2; the surface energy is untested."}, "notes": ["The band edges are the crystal's own, and leave out the face's states in the gap.", "The cut leaves half of one plane on each side, and a face that ends in a whole plane can have very different values.", "The cut breaks 11.7 Ca–O (2.31 to 2.39 Å) and 7.8 Ag–O (2.34 Å) bonds per nm², for the two new faces together.", "The slab is bare and stoichiometric. A learned potential (PET-OMat) chose its cut and starting positions, from which r²SCAN relaxed it, with its middle held. A reconstruction may have been missed.", "The remaining notes are on the crystal's structure and ground state.", "r²SCAN puts Cu's and Ag's filled d levels too high, so such a compound's gap is typically 0.8 to 1.5 eV too narrow, and can close."], "caution": "Some of these results are doubtful; see the notes after them.", "values": {"surface_energy_J_per_m2": 0.85, "ionisation_energy_eV": 4.43, "electron_affinity_eV": 1.89, "ionisation_energy_hse06_eV": 5.27, "electron_affinity_hse06_eV": 1.48, "gap_at_face_eV": 2.26, "empty_surface_states_below_conduction_bottom_eV": 0.28, "tensile_surface_stress_averaged_over_directions_N_per_m": 0.6, "outer_atoms_move_out_from_slab_middle_A": {"Ca": -0.34}}, "structure": {"cell": {"a": 5.625, "b": 9.147, "c": 6.992}, "sites": [["Ag", "4c", 0, 0.3144, 0.25], ["Ca", "4a", 0, 0, 0], ["P", "4c", 0, 0.6554, 0.25], ["O", "8f", 0, 0.2467, 0.5721], ["O", "8g", 0.2236, 0.5541, 0.25]], "relaxed_in": "r²SCAN", "starting_structure": "a calculated one, made by putting other elements into a structure from the Materials Project or the Crystallography Open Database and relaxing it with the learned potential PET-OMat", "slab": {"atoms": 84, "thickness_A": 21.0, "surface_cell": {"a": 5.37, "b": 9.6, "gamma": 93.1}}}, "ground_state": {"method": "r²SCAN", "program": "dft", "energy_above_hull_meV_per_atom": 21, "magnetic_order": "none"}, "notes_on_the_results": {"notes": ["Relaxing moves O atoms by up to 1.0 Å, so the values are of a face that has rearranged, and may no longer end as it was cut."]}, "run_times": {"this_property": ["The learned potential PET-OMat, first guess at the structure, which DFT may not use (14 atoms): 9 s on 4 vCPUs (Intel Xeon).", "The learned potential PET-OMat, screening and relaxations of candidate slabs, 4 runs (at most 128 atoms): from 1.9 min (1 face) to 12 min (12 faces) on 16 vCPUs, summing to 22 min.", "r²SCAN relaxation in a fixed cell, 6 runs (cell with vacuum): from 19 s (84 atoms, 6 k-points, 5 steps) to 50 s (84 atoms, 6 k-points, 6 steps) on 16 vCPUs, summing to 3.7 min.", "r²SCAN relaxation in a fixed cell (42 atoms, 9 k-points, cell with vacuum, 6 steps): 4 s on one H100 GPU.", "r²SCAN single point, 9 runs (cell with vacuum): from 8 s (56 atoms, 6 k-points) to 64 s (84 atoms, 8 k-points) on 16 vCPUs, summing to 4.8 min.", "r²SCAN single point, 4 runs: from 9 s (14 atoms, 72 k-points) to 48 s (42 atoms, 6 k-points, cell with vacuum) on 4 vCPUs, summing to 1.9 min.", "r²SCAN single point with band energies, 3 runs (bands at 22 k-points, cell with vacuum): from 86 s (70 atoms, 12 k-points) to 2.2 min (84 atoms, 8 k-points) on 16 vCPUs (Intel Xeon), summing to 5.3 min.", "r²SCAN single point with band energies, 2 runs (14 atoms, bands at 1 k-point): 9 s (48 k-points) and 12 s (64 k-points) on 4 vCPUs (Intel Xeon).", "HSE06 single point with band energies (14 atoms, 64 k-points, bands at 2 k-points): 19 s on 16 vCPUs (AMD EPYC).", "HSE06 single point, 3 runs (6 k-points, cell with vacuum): from 41 s (42 atoms) to 2.4 min (56 atoms) on 16 vCPUs (Intel Xeon), summing to 5.2 min.", "Together these used 11 vCPU-hours and 4 s of an H100.", "These runs were for 4 cuts of its faces together."]}}